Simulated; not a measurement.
{"formula": "Al2O3", "space_group": "R-3c", "property": "a dopant's or impurity's charge states, levels and formation energy", "of": {"defect": "Be on Al's site"}, "series": ["Guests on Al's site in Al2O3 (R-3c)", "Be on Al's site in different crystals"], "results": {"r²SCAN": {"method": {"name": "r²SCAN supercell at one k-point, searched from several starting structures in PBEsol, corrected for its size, and set against HSE06's band edges, with the energies of the states that are stable or nearly so from a larger supercell of 190 atoms", "program": "VASP 6.6.1 for the supercells and the alignment of the band edges, and our DFT code for the host's permittivities, gap in HSE06 and competing phases, with our own scripts for the search, the relaxations and the size correction", "known_error": "As it's run here, 23 levels of single acceptors were 0.20 eV from measured ones on average, or 48% of their mean depth, and mostly too deep. It gave no value for 1 more, which may be the harder ones. The tests of the method as it's run here weren't blind: the calculation, and our rules for which values count, were refined after results on those cases had been seen, though nothing was fitted to them. With earlier builds and no larger supercell, a blind test missed our pass mark on 15 acceptors, whose depths were 0.20 eV from measured ones on average (75% of the mean depth), and mostly too large. Localised holes have come out as much as 0.8 eV too deep, which for Zn in Ga₂O₃ was 108% of the measured depth. Formation energies were checked only for 8 interstitial 3d metals in Si, and were 0.43 eV (16%) from measured ones on average, and mostly too low.", "formation_energies": "They are VASP's, all lowered by 0.04 eV, which is our DFT code's difference from it on single points at a charge of −1, each with its own elements. That is because VASP's PAW files here are lighter."}, "values": {"host_band_gap_in_HSE06_eV": 8.11, "stable_charges": null, "transition_levels": [{"charges": "+3/+2", "above_valence_band_eV": null, "below_conduction_band_eV": null}, {"charges": "+2/0", "above_valence_band_eV": null, "below_conduction_band_eV": null}, {"charges": "0/-1", "rests_on": "the carrier's orbital in the distorted cell without it, which avoids self-interaction", "above_valence_band_eV": 2.12, "below_conduction_band_eV": 5.98, "kind": "hole localised at the defect"}], "formation_energy_with_fermi_level_at_valence_band_top_eV": {"+3": 1.92, "+2": null, "0": 2.2, "-1": 4.33}, "formation_energy_with_fermi_level_in_mid_gap_eV": 0.27, "growth_for_these_energies": {"favours_the_defect": "most", "chemical_potentials_from_elements_at_0_K_eV": {"Be": -4.98, "Al": -6.62}, "in_equilibrium_with": ["O₂ gas at 1000 K and 1 bar", "solid BeAl₂O₄ from the Materials Project"]}, "unpaired_electrons": {"+3": 0, "0": 1, "-1": 0}, "capture_of_a_carrier": {"charge_before": 0, "captures": "electron", "zero_phonon_line_eV": 5.99, "relaxation_energy_eV": 1.43, "mean_phonon_energy_meV": 79, "huang_rhys_factor": 18.0, "classical_barrier_to_nonradiative_capture_eV": 3.62, "emission_peak_if_radiative_eV": 4.55, "emission_width_at_300_K_eV": 0.83}}, "bader_charges": {"method": "Bader's partition of r²SCAN's density in our DFT code, on VASP's structures and spins, in units of e. They are usually much smaller than formal charges.", "by_the_cell's_charge": {"+3": {"guest": 1.76, "atom_that_it_replaces": 2.6, "nearest_neighbours": [{"element": "O", "count": 4, "mean_charge": -1.36, "in_the_perfect_crystal": -1.73}]}, "−1": {"guest": 1.78, "atom_that_it_replaces": 2.6, "nearest_neighbours": [{"element": "O", "count": 3, "mean_charge": -1.75, "in_the_perfect_crystal": -1.73}]}}}, "second_code": {"method": "Our DFT code repeated the stable states in r²SCAN as single points on VASP's structures and spins, with its own PAW files and its own energies of the elements. It then searched each for a lower electronic state, with the spin free and the atoms held. The structures, the band edges, any change in a larger supercell and any hydrogen-like estimate are taken from the first calculation, so those aren't checked. For a localised carrier only the closed shell at its structure was repeated, since its energy is taken from that.", "levels_above_valence_band": {"(0/−1)": {"VASP_eV": 2.12, "dft_eV": 2.09, "difference_as_percent_of_the_gap": -0.4}}, "formation_energy_from_the_elements_in_mid_gap": {"VASP_eV": 1.95, "dft_eV": 1.91, "difference_as_percent": -2.3}, "search_by_charge": {"+3": "It found no state more than 0.05 eV lower.", "−1": "It found no state more than 0.05 eV lower."}}}, "HSE06": {"method": {"name": "HSE06 supercell at one k-point, with the atoms relaxed from where r²SCAN left them after a search in PBEsol, and also from where the other hybrid did, and corrected for its size, with r²SCAN's changes of energy in a larger supercell of 190 atoms", "program": "Our DFT code, after the semilocal runs in VASP 6.6.1, with our own scripts for the search, the relaxations and the size correction", "known_error": "As it's run here, 22 levels of single acceptors were 0.12 eV from measured ones on average, or 29% of their mean depth. It gave no value for 2 more, which may be the harder ones. The tests of the method as it's run here weren't blind: the calculation, and our rules for which values count, were refined after results on those cases had been seen, though nothing was fitted to them. It usually binds a localised hole less deeply than the study in r²SCAN does."}, "values": {"host_band_gap_eV": 8.12, "stable_charges": null, "transition_levels": [{"charges": "+3/+1", "above_valence_band_eV": null, "below_conduction_band_eV": null}, {"charges": "+1/0", "above_valence_band_eV": 0.82, "below_conduction_band_eV": 7.3}, {"charges": "0/-1", "above_valence_band_eV": 1.2, "below_conduction_band_eV": 6.92}], "capture_of_a_carrier": {"charge_before": 0, "captures": "electron", "zero_phonon_line_eV": 6.92, "relaxation_energy_eV": 1.4, "mean_phonon_energy_meV": 79, "huang_rhys_factor": 17.8, "classical_barrier_to_nonradiative_capture_eV": 5.45, "emission_peak_if_radiative_eV": 5.52, "emission_width_at_300_K_eV": 0.82}}}, "DD-RSH-CAM": {"method": {"name": "DD-RSH-CAM supercell at one k-point, with the atoms relaxed from where r²SCAN left them after a search in PBEsol, and also from where the other hybrid did, and from its own state with a further hole, and corrected for its size, with r²SCAN's changes of energy in a larger supercell of 190 atoms", "program": "Our DFT code, after the semilocal runs in VASP 6.6.1, with our own scripts for the search, the relaxations and the size correction", "known_error": "As it's run here, 20 levels of single acceptors were 0.53 eV from measured ones on average, or 122% of their mean depth, and mostly too deep. We count that as a miss. It gave no value for 4 more, which may be the harder ones. The tests of the method as it's run here weren't blind: the calculation, and our rules for which values count, were refined after results on those cases had been seen, though nothing was fitted to them. Localised holes have come out over 1 eV too deep, which for Li in MgO is over 150% of the measured depth."}, "values": {"host_band_gap_eV": 9.99, "stable_charges": null, "transition_levels": [{"charges": "+3/+1", "above_valence_band_eV": null, "below_conduction_band_eV": null}, {"charges": "+1/0", "above_valence_band_eV": 2.28, "below_conduction_band_eV": 7.71}, {"charges": "0/-1", "above_valence_band_eV": 2.66, "below_conduction_band_eV": 7.33}], "capture_of_a_carrier": {"charge_before": 0, "captures": "electron", "zero_phonon_line_eV": 7.33, "relaxation_energy_eV": 1.64, "mean_phonon_energy_meV": 78, "huang_rhys_factor": 20.9, "classical_barrier_to_nonradiative_capture_eV": 4.94, "emission_peak_if_radiative_eV": 5.69, "emission_width_at_300_K_eV": 0.89}}}}, "formation_energy_from_the_elements_in_mid_gap": {"about": "The guest comes from its element at 0 K, and any atom that it replaces returns to its own, so no compound limits their chemical potentials. The Fermi level is in the middle of HSE06's gap, and each method has its own lowest charge there. The elements have r²SCAN's structures and magnetic orders in each method, but for weak moments and moves worth under 0.05 eV, and any change that r²SCAN found in a larger supercell is added in each, unless the notes on HSE06 say otherwise. Unless it's noted otherwise, the r²SCAN and rev-vdW-DF2 values are VASP's, shifted by our DFT code's difference from it on single points in r²SCAN. The HSE06 value comes from the same code and supercells as its levels, with no dispersion forces. The rev-vdW-DF2 value comes from single points in VASP on r²SCAN's structures and spins, at each charge within 0.5 eV of the lowest in r²SCAN. HSE06's and rev-vdW-DF2's formation energies haven't been checked against measurements.", "r²SCAN": {"program": "VASP, shifted towards our DFT code", "charge": -1, "energy_eV": 1.91}, "HSE06": {"program": "our DFT code", "charge": -1, "energy_eV": 1.81, "by_charge_with_fermi_level_at_valence_band_top_eV": {"+1": 3.85, "0": 4.66, "−1": 5.87}}, "rev-vdW-DF2": {"program": "VASP, shifted towards our DFT code", "charge": -1, "energy_eV": 1.62}, "agreement": {"on_the_sign": "they agree", "spread_eV": 0.29, "spread_as_percent_of_the_mean_size": 16}}, "explaining_quantities": {"about": "These are for the first supercell, and the charges that came out stable, except those whose energy is only an estimate. Each functional relaxes from the last one's structure, and stops once it's predicted to gain under 8 meV more (16 in r²SCAN, after its first step), so distances may be a few hundredths of an Å off its own minimum, or still the last one's. One k-point can split bonds that should be equal, by as much as 6% for a soft centre in a narrow gap, and so a splitting of that size doesn't show a real distortion. A guest's move off its site may be false too. Orbitals are Kohn–Sham ones at the supercell's one k-point, which misses the band edges, and count from that functional's own valence-band top with no correction for the cell's charge, so they aren't transition levels. The nearest atoms needn't all be bonded.", "host_band_edges_on_r²SCAN's_structure_with_the_mean_potentials_aligned": {"r²SCAN": {"valence_band_top_eV": 0.0, "conduction_band_bottom_eV": 7.15}, "HSE06": {"valence_band_top_eV": -0.88, "conduction_band_bottom_eV": 7.23}}, "host_static_permittivity_in_r²SCAN_principal_values": [9.4, 9.4, 11.4], "r²SCAN": {"moments_and_shares": "within VASP's atomic spheres", "nearest_atoms_of_the_replaced_atom_Å": {"O": [1.86, 1.86, 1.86, 1.97, 1.97, 1.97]}, "by_charge": {"+3": {"is_settled": false, "nearest_atoms_Å": {"O": [1.56, 1.58, 1.65, 1.71, 2.43], "Al": [2.36]}, "guest_off_its_site_Å": 0.77, "largest_move_of_a_host_atom_Å": 1.47, "the_cell's_moment_μB": 0, "highest_filled_orbital": {"eV": -0.22, "percent_on_the_guest": 0}, "lowest_empty_orbital": {"eV": 2.44, "percent_on_the_guest": 0}}, "0": {"is_settled": false, "nearest_atoms_Å": {"O": [1.59, 1.62, 1.63, 2.53, 2.55, 2.71]}, "guest_off_its_site_Å": 0.66, "largest_move_of_a_host_atom_Å": 0.22, "percent_of_the_trapped_carrier_on_the_guest": 0}, "-1": {"is_settled": false, "no_atom_moved_in_this_functional": true, "nearest_atoms_Å": {"O": [1.65, 1.65, 1.65, 2.38]}, "guest_off_its_site_Å": 0.45, "largest_move_of_a_host_atom_Å": 0.15, "the_cell's_moment_μB": 0, "highest_filled_orbital": {"eV": 0.39, "percent_on_the_guest": 0}, "lowest_empty_orbital": {"eV": 8.14, "percent_on_the_guest": 1}}}}, "HSE06": {"moments_and_shares": "Hirshfeld's and Voronoi's, in our DFT code", "nearest_atoms_of_the_replaced_atom_Å": {"O": [1.86, 1.86, 1.86, 1.97, 1.97, 1.97]}, "by_charge": {"+3": {"is_settled": false, "nearest_atoms_Å": {"O": [1.56, 1.58, 1.65, 1.71, 2.41], "Al": [2.36]}, "guest_off_its_site_Å": 0.77, "largest_move_of_a_host_atom_Å": 1.5, "the_cell's_moment_μB": 0, "highest_filled_orbital": {"eV": -0.25, "percent_on_the_guest": 0}, "lowest_empty_orbital": {"eV": 5.26, "percent_on_the_guest": 1}}, "+1": {"is_settled": false, "nearest_atoms_Å": {"O": [1.76, 1.76, 2.21], "Al": [2.5]}, "guest_off_its_site_Å": 0.52, "largest_move_of_a_host_atom_Å": 0.92, "the_cell's_moment_μB": 0, "highest_filled_orbital": {"eV": 0.39, "percent_on_the_guest": 0}, "lowest_empty_orbital": {"eV": 6.12, "percent_on_the_guest": 1}}, "0": {"is_settled": false, "nearest_atoms_Å": {"O": [1.59, 1.62, 2.54, 2.56, 2.71]}, "guest_off_its_site_Å": 0.67, "largest_move_of_a_host_atom_Å": 0.23, "the_cell's_moment_μB": 1, "moment_on_the_guest_μB": 0.0, "highest_filled_orbital": {"eV": 0.27, "percent_on_the_guest": 0}, "lowest_empty_orbital": {"eV": 1.94, "percent_on_the_guest": 1}}, "-1": {"is_settled": false, "nearest_atoms_Å": {"O": [1.65, 1.65, 1.65, 2.39, 2.39, 2.4]}, "guest_off_its_site_Å": 0.47, "largest_move_of_a_host_atom_Å": 0.15, "the_cell's_moment_μB": 0, "highest_filled_orbital": {"eV": 0.31, "percent_on_the_guest": 1}, "lowest_empty_orbital": {"eV": 9.12, "percent_on_the_guest": 1}}}}, "DD-RSH-CAM": {"moments_and_shares": "Hirshfeld's and Voronoi's, in our DFT code", "nearest_atoms_of_the_replaced_atom_Å": {"O": [1.86, 1.86, 1.86, 1.97, 1.97, 1.97]}, "by_charge": {"+3": {"is_settled": false, "nearest_atoms_Å": {"O": [1.56, 1.58, 1.64, 1.71, 2.41], "Al": [2.36]}, "guest_off_its_site_Å": 0.78, "largest_move_of_a_host_atom_Å": 1.52, "the_cell's_moment_μB": 0, "highest_filled_orbital": {"percent_on_the_guest": 0}, "lowest_empty_orbital": {"eV": 8.18, "percent_on_the_guest": 1}}, "+1": {"is_settled": false, "nearest_atoms_Å": {"O": [1.58, 1.59, 1.6, 2.68, 2.73, 2.74]}, "guest_off_its_site_Å": 0.82, "largest_move_of_a_host_atom_Å": 0.22, "the_cell's_moment_μB": 2, "moment_on_the_guest_μB": 0.01, "highest_filled_orbital": {"eV": 0.1, "percent_on_the_guest": 0}, "lowest_empty_orbital": {"eV": 4.8, "percent_on_the_guest": 1}}, "0": {"is_settled": false, "nearest_atoms_Å": {"O": [1.59, 2.61, 2.64, 2.74]}, "guest_off_its_site_Å": 0.73, "largest_move_of_a_host_atom_Å": 0.22, "the_cell's_moment_μB": 1, "moment_on_the_guest_μB": 0.0, "highest_filled_orbital": {"percent_on_the_guest": 0}, "lowest_empty_orbital": {"eV": 4.93, "percent_on_the_guest": 1}}, "-1": {"is_settled": false, "nearest_atoms_Å": {"O": [2.6, 2.6, 2.6]}, "guest_off_its_site_Å": 0.68, "largest_move_of_a_host_atom_Å": 0.17, "the_cell's_moment_μB": 0, "highest_filled_orbital": {"eV": 0.32, "percent_on_the_guest": 0}, "lowest_empty_orbital": {"eV": 11.08, "percent_on_the_guest": 1}}}}}, "structure": {"host": {"relaxed_in": "r²SCAN", "relaxed_by": "our DFT code", "cell": {"a": 4.759, "c": 12.996}, "sites": [["Al", "12c", 0, 0, 0.1481], ["O", "18e", 0.3064, 0, 0.25]], "starting_structure": "a measured one from the Crystallography Open Database"}, "defect_in_r²SCAN": {"supercell_vectors_Å": [[-4.759, -8.244, 0.0], [-9.519, 0.0, 0.0], [-4.759, -2.748, -8.664]], "the_16_nearest_atoms_from_the_guest_by_charge_Å": {"+3, not settled": [["O", -1.24, 0.67, -0.67], ["O", 1.12, -0.91, -0.65], ["O", -0.26, -0.66, 1.5], ["O", 0.86, 1.36, 0.56], ["Al", 0.48, -2.21, 0.68], ["O", -0.17, 1.92, 1.49], ["O", -1.02, -2.14, -0.67], ["O", 1.9, 0.84, 1.54], ["Al", -1.97, -0.8, -1.56], ["Al", -1.99, 1.95, 0.57], ["Al", 0.44, -2.15, -2.0], ["O", -0.49, -0.79, -2.85], ["Al", 0.43, 0.55, 2.95], ["Al", -1.94, -0.78, 2.32], ["Al", 2.76, -0.75, -1.48], ["O", -2.83, 0.6, 1.48]], "0, not settled": [["O", 0.87, 1.31, -0.23], ["O", -1.61, 0.05, -0.18], ["O", 0.66, -1.48, -0.19], ["O", 1.46, -0.05, 2.07], ["O", -0.79, 1.24, 2.08], ["O", -0.82, -1.45, 2.14], ["Al", 2.27, 1.27, 1.16], ["O", 1.62, -0.14, -2.35], ["O", -0.76, 1.45, -2.36], ["O", -0.95, -1.4, -2.35], ["Al", -0.03, 2.72, -1.03], ["Al", -2.33, 1.3, 1.16], ["Al", 2.35, -1.41, -1.02], ["Al", -2.41, -1.41, -1.02], ["Al", 0.0, -2.8, 1.08], ["O", 3.07, 0.07, -0.18]], "-1, not settled": [["O", 0.89, 1.32, -0.41], ["O", -1.59, 0.11, -0.41], ["O", 0.7, -1.44, -0.41], ["O", 1.51, -0.01, 1.83], ["O", -0.75, 1.31, 1.83], ["O", -0.76, -1.3, 1.83], ["Al", 2.31, 1.32, 0.94], ["Al", -0.01, -2.66, 0.94], ["Al", -2.3, 1.34, 0.94], ["Al", 0.0, 0.0, 2.95], ["Al", 2.37, -1.37, -1.23], ["Al", -2.37, -1.36, -1.23], ["Al", 0.0, 2.74, -1.23], ["O", -0.92, -1.37, -2.57], ["O", 1.65, -0.11, -2.57], ["O", -0.73, 1.48, -2.57]]}}}, "notes": {"on all the methods": ["Charges from +3 to −1 were calculated, in a supercell of 80 atoms whose images lie 9.5 Å apart. There, at one mean-value k-point, away from Γ, VASP relaxed 79 defect structures with PBEsol, and then, with r²SCAN, the best at each charge that the defect held. A relaxation stops, often at its first step in the second functional, once it is predicted to gain under 4 meV more in the first or 8 meV in the second (16 after its first step), and that gain is counted. One that runs out of steps may have up to 50 meV left. The size correction (after Kumagai and Oba) uses a static permittivity of 9.4 to 11.4 by axis. Of the structures in PBEsol, 40 began from random distortions, at charges of +3, +2, +1 and −1, and twelve of these came to no usable end. Where PBEsol left other forms near the best there, the lowest few were relaxed in r²SCAN too. Last, five in PBEsol began from the best structure of a nearby charge. That stage, with its finds carried to nearby charges, lowered the first supercell's own state by 0.68 eV at +2.", "Only the nearest neighbours are listed, so longer bonds may be left out.", "Every value leaves out spin–orbit coupling, which in r²SCAN hardly changes the host's gap.", "The host was relaxed with its symmetry kept. On a coarser k-mesh that both codes took, VASP's gap with the supercell's PAW files differs from our DFT code's in HSE06 by −0.025 eV (−0.3%), and in DD-RSH-CAM by −0.117 eV (−1.2%). The conduction-band bottom is set by our DFT code's gap, so depths below it from VASP's cells would change by as much against VASP's own.", "DD-RSH-CAM's share of exact exchange comes from the electronic permittivity in r²SCAN, and wasn't made self-consistent. Fitted to the screening in the random-phase approximation on r²SCAN's bands, its inverse range is 1.56 Å⁻¹.", "The search can still miss a lower structure. In 91 settled defects of a random sample, twelve further random starting structures at each charge that they held lowered the least energy at some Fermi level by over 0.1 eV in 11, in r²SCAN's first supercell. The median of those falls was 0.4 eV (17% of the gap), and the largest 1.9 eV. Counting unstable charges too, 27 of 424 states fell by over 0.1 eV. This record's values include no such further random structures.", "To scale any error here, 0.1 eV is 1.2% of this crystal's gap in HSE06. The tests and other runs of ours that the methods' notes cite mostly used earlier builds of the programs."], "on r²SCAN": ["Aligned by the mean electrostatic potential, HSE06's valence-band top lies 0.88 eV below r²SCAN's, and its conduction-band bottom 0.07 eV above r²SCAN's, whose gap is 7.15 eV with the supercell's settings. Unless it is said below, a deep level stays put while those edges move, so its depth changes by that edge's shift.", "With r²SCAN, VASP also relaxed the states that are stable or nearly so in a larger supercell, of 190 atoms whose images lie 12.7 Å apart, and corrected them likewise. That changed their energies by +0.04 eV at +3, +0.06 eV at +1, 0.00 eV at 0 with the hole trapped and −0.02 eV at −1. The results include those changes, while the structures and the relaxation that follows a capture are the first cell's. Any other charge takes the change of the nearest one that was repeated without a trapped carrier. Counting from the valence-band top, the first cell alone gave (+3/0) unsettled at 0.11 eV; (0/−1) at 2.15 eV.", "The level (+2/0) isn't settled: at a charge of +2, no state was found that holds its electron, but with a calculated band mass of 0.39 free-electron masses that would be bound too tightly for a hydrogen-like model. Whatever that state's energy, the charges +3 and +1 cross 0.23 eV above the valence-band top and 7.88 eV below the conduction-band bottom. At the level (0/−1) the hole is localised on a single O (one with 3 Al neighbours). Its energy is taken from the orbital that it empties, in the distorted cell with that orbital filled, since r²SCAN would spread it out, and moves with the valence-band top from r²SCAN to HSE06.", "At a charge of +3, it has 4 O at 1.56 to 1.71 Å, where Al had 6 O at 1.86 to 1.97 Å (of which 2 O are now 2.43 to 2.59 Å away), and lies 0.8 Å off the site, and one O atom has moved 1.5 Å towards the defect's site, and two O have formed a bond of 1.49 Å. At a charge of 0 the defect has the localised hole. 78% of its orbital is on one O, with 9% on another O nearby. The first O's 3 bonds to Al, of 1.79 to 1.88 Å, lengthen by between 0.07 and 0.13 Å. Farther out, one Be at 2.38 Å moves most, by 0.22 Å outwards.", "At a charge of 0 the defect can capture an electron from the conduction-band bottom, which frees 5.99 eV. The atoms then move, by 1.5 amu^½ Å in mass-weighted distance, and give 1.43 eV to phonons, so the emission peaks at 4.55 eV. Of that relaxation, 0.46 eV is the correction for the cell's size, mostly for the ions' polarisation beyond it. The motion and its forces are only those within the cell. By the forces that set off that motion, the phonons' mean energy is 79 meV, and so the Huang–Rhys factor is 18. That makes the band 0.79 eV wide at half its height in the cold, and 0.83 eV at 300 K. The two states' parabolas cross 3.6 eV up, which is the classical barrier to capture without light. Any error in HSE06's gap passes into these energies. Stiff modes rule the phonons' mean energy, so the Huang–Rhys factor is a lower bound. In our tests of an earlier version of this method in GaN, emission peaks were 0.15 to 0.9 eV too low, or 4 to 26% of its gap.", "These further numbers aren't settled. A state at a charge of +2 isn't counted, since this method can't put a further, loosely held hole on the same footing as the trapped first one. If it is counted, then by r²SCAN's own states, at +3, +2, +1, 0 and −1, without the trapped one, (+3/+2) lies 0.47 eV inside the valence band, and (+2/0) lies 0.72 eV above the valence-band top.", "There is only a bound on the energy at a charge of +2, so the levels on either side aren't settled. By this method a hole also traps itself in the perfect crystal, by 0.80 eV, so no more than the rest of its depth binds it to the defect.", "These numbers aren't settled, and are only for information. The charges that came out stable are +3, 0 and −1. With the Fermi level at the valence-band top, the formation energy came out at 9.78 eV or less at a charge of +2. A bound isn't a run's energy, but that of the next charge with a weakly bound carrier added. Counted from the valence-band top, the runs put the level (+3/0) at 0.10 eV.", "O₂ is taken as no richer than at 1000 K and 1 bar, and all else is at 0 K. With the Fermi level less than 3.78 eV below the conduction-band bottom its energy is below zero, so it would form until it had pushed the Fermi level back.", "HSE06 often makes so wide a gap too narrow, by a few tenths of an eV or, in the widest, by over 2 eV, so levels may lie further from one edge or both than is given, and one just inside the true gap may be missed. The edges' error also passes into the formation energies of charged states, and of those with a shallow or localised carrier.", "At a charge of +3, some of the holes are in a bond between the host's own O atoms. In r²SCAN the lowest such bond that we found in the perfect crystal, calculated likewise, has its own level (+2/0) 0.10 eV below the valence-band top. The perfect crystal wasn't tried with several such bonds, which may attract each other, so a level at which a second one forms may still be the host's.", "The chemical potentials rest on energies at 0 K in r²SCAN, by our DFT code, of the elements, the host and any competing phases, each relaxed within its symmetry and searched for lower magnetic states in small cells. Those phases were picked from lists of known and predicted crystals by earlier calculations and learned potentials' estimates, so one may have been missed. Unmeasured cells that seem to be only the host with a little of the guest weren't counted.", "Between the charges +3 and −1 this Be's Bader charge changes by only 0.02 e, so the carriers that make that difference probably lie mostly on the host's atoms.", "This Be has no valence electron left to give once the defect's charge is −1, so at +3 the further holes are on the host's atoms."], "on HSE06": ["Our DFT code then relaxed the perfect cell and seven of the defect's structures in HSE06, on the same lattice. The perfect cell's atoms hardly moved. The valence-band top and the gap of 8.12 eV are HSE06's by our DFT code for the crystal's own cell, whose atoms were relaxed likewise, but on a k-mesh and with its symmetry kept. That widened the gap by 0.01 eV.", "At each structure's end our DFT code searched for a lower electronic state, with the net spin free. The atoms were held in that search, so it can miss a state that is lower only once they have moved. For the states that count it found none more than 0.03 eV lower.", "At a charge of −1 the defect was also relaxed from the structure and spin that it first had in DD-RSH-CAM, which gave no clearly lower state that it holds tightly.", "With r²SCAN, VASP also relaxed the states that are stable or nearly so in a larger supercell, of 190 atoms whose images lie 12.7 Å apart, and corrected them likewise. That changed their energies by +0.04 eV at +3, +0.06 eV at +1, 0.00 eV at 0 and −0.02 eV at −1. HSE06 wasn't run in that cell, and its energies at those charges are given the same changes. Any other charge takes the change of the nearest one that was repeated without a trapped carrier. Where its own hole is spread and not trapped, that state takes the change of the one without it.", "As the Fermi level rises through the gap, the defect's charge seems to go from +3 to +1, then 0, then −1. (+3/+1) isn't settled: at a charge of +2, no state was found that holds its electron, but with a calculated band mass of 0.39 free-electron masses that would be bound too tightly for a hydrogen-like model. Whatever that state's energy, the charges +3 and +1 cross 0.27 eV above the valence-band top and 7.85 eV below the conduction-band bottom. The charge of +1 may not be stable at all, since the state at a charge of +2 may lie lower. (+1/0) lies 0.82 eV above the valence-band top and 7.30 eV below the conduction-band bottom. (0/−1) lies 1.20 eV above the valence-band top and 6.92 eV below the conduction-band bottom.", "Counting from the valence-band top, the study from r²SCAN's energies, in HSE06's gap of 8.11 eV on r²SCAN's structure, has (+3/0) unsettled at 0.10 eV; (0/−1) at 2.12 eV. That study's energy at a charge of 0 isn't plain r²SCAN's, whose self-interaction tends to spread a carrier. The trapped hole's energy is taken from its orbital, as calculated in the same structure without that carrier.", "At a charge of −1, it has 3 O at 1.65 Å, where Al had 6 O at 1.86 to 1.97 Å (of which 3 O are now 2.40 Å away), and lies 0.5 Å off the site. At a charge of 0, with one unpaired electron and 71% of the atoms' spin on one O, it has 3 O at 1.59 to 1.62 Å, where Al had 6 O at 1.86 to 1.97 Å (of which 3 O are now 2.54 to 2.71 Å away), and lies 0.7 Å off the site. At a charge of +3, it has 4 O at 1.56 to 1.71 Å, where Al had 6 O at 1.86 to 1.97 Å (of which 2 O are now 2.41 to 2.52 Å away), and lies 0.8 Å off the site, and one O atom has moved 1.5 Å towards the defect's site, and two O have formed a bond of 1.42 Å.", "The defect's own relaxation in HSE06 gained 0.16 eV at +3, 0.05 eV at +1, 0.01 eV at 0 and 0.02 eV at −1. With self-interaction taken out, the study in r²SCAN traps a hole 2.12 eV from the valence-band top, at a charge of 0. Methods can differ by half an eV or more on such a carrier, even on one structure.", "At a charge of 0 the defect can capture an electron from the conduction-band bottom, which frees 6.92 eV. The atoms then move, by 1.5 amu^½ Å in mass-weighted distance, and give 1.40 eV to phonons, so the emission peaks at 5.52 eV. Of that relaxation, 0.44 eV is the correction for the cell's size, mostly for the ions' polarisation beyond it. The motion and its forces are only those within the cell. By the forces that set off that motion, the phonons' mean energy is 79 meV, and so the Huang–Rhys factor is 18. That makes the band 0.78 eV wide at half its height in the cold, and 0.82 eV at 300 K. The two states' parabolas cross 5.4 eV up, which is the classical barrier to capture without light. Any error in HSE06's gap passes into these energies. Stiff modes rule the phonons' mean energy, so the Huang–Rhys factor is a lower bound. This hybrid's light, as it's calculated here, wasn't checked against measurement.", "These further numbers aren't settled. A state at a charge of +2 isn't counted, since a carrier is held only weakly or loosely, and a distortion that wasn't calculated might trap it. If it is counted, then by HSE06's own states, at +3, +2, +1, 0 and −1, (+3/+2) lies 0.16 eV inside the valence band, and (+2/+1) lies 0.69 eV above the valence-band top.", "In the study in r²SCAN, the last hole at a charge of +1 is bound hardly more deeply, if at all, than one that traps itself in the perfect crystal, which gains 0.80 eV with its self-interaction avoided. So it may belong or pass to the host, and that charge may not be stable. HSE06 often makes so wide a gap too narrow, by a few tenths of an eV or, in the widest, by over 2 eV, so levels may lie further from one edge or both than is given, and one just inside the true gap may be missed.", "The search can miss holes that are trapped on separate anions, and the hybrid was given a further start for them only where its notes say so, on one choice of atoms. So a state with several holes may lie lower than any here, by some tenths of an eV or more, which would move or add levels on the valence band's side.", "At a charge of +3, some of the holes are in a bond between the host's own O atoms. In HSE06 the lowest such bond that we found in the perfect crystal, calculated likewise, has its own level (+2/0) 0.06 eV below the valence-band top. The perfect crystal wasn't tried with several such bonds, which may attract each other, so a level at which a second one forms may still be the host's.", "This Be has no valence electron left to give once the defect's charge is −1, so at +1 and +3 the further holes are on the host's atoms."], "on DD-RSH-CAM": ["Our DFT code then relaxed the perfect cell and eight of the defect's structures in DD-RSH-CAM, on the same lattice. The perfect cell's atoms hardly moved. The valence-band top and the gap of 9.99 eV are DD-RSH-CAM's by our DFT code for the crystal's own cell, whose atoms were relaxed likewise, but on a k-mesh and with its symmetry kept. That widened the gap by 0.01 eV. DD-RSH-CAM's share of exact exchange falls from 100% at short range to 32% at long range, which is the inverse of the crystal's electronic permittivity, and is half way between at 0.3 Å.", "At each structure's end our DFT code searched for a lower electronic state, with the net spin free. The atoms were held in that search, so it can miss a state that is lower only once they have moved. For the states that count it found none more than 0.03 eV lower.", "At a charge of −1 the defect was also relaxed from the structure and spin that it first had in HSE06, which gave no clearly lower state that it holds tightly. At a charge of +1 the defect was also relaxed from this hybrid's state at a charge of 0, with a further hole put on another O nearby, which gave the state that counts, whose gain on relaxing is from there. It takes the larger supercell's change at 0, whatever is said of its own charge.", "With r²SCAN, VASP also relaxed the states that are stable or nearly so in a larger supercell, of 190 atoms whose images lie 12.7 Å apart, and corrected them likewise. That changed their energies by +0.04 eV at +3, +0.06 eV at +1, 0.00 eV at 0 and −0.02 eV at −1. DD-RSH-CAM wasn't run in that cell, and its energies at those charges are given the same changes. Any other charge takes the change of the nearest one that was repeated without a trapped carrier. Where its own hole is spread and not trapped, that state takes the change of the one without it.", "As the Fermi level rises through the gap, the defect's charge seems to go from +3 to +1, then 0, then −1. (+3/+1) isn't settled: at a charge of +2, no state was found that holds its electron, but with a calculated band mass of 0.39 free-electron masses that would be bound too tightly for a hydrogen-like model. Whatever that state's energy, the charges +3 and +1 cross 1.46 eV above the valence-band top and 8.53 eV below the conduction-band bottom. The charge of +1 may not be stable at all, since the state at a charge of +2 may lie lower. (+1/0) lies 2.28 eV above the valence-band top and 7.71 eV below the conduction-band bottom. (0/−1) lies 2.66 eV above the valence-band top and 7.33 eV below the conduction-band bottom.", "Counting from the valence-band top, the study from r²SCAN's energies, in HSE06's gap of 8.1 eV, has (+3/0) unsettled at 0.10 eV; (0/−1) at 2.12 eV. That puts (0/−1) 5.99 eV below HSE06's conduction-band bottom. That study's energy at a charge of 0 isn't plain r²SCAN's, whose self-interaction tends to spread a carrier. The trapped hole's energy is taken from its orbital, as calculated in the same structure without that carrier.", "At a charge of 0, with one unpaired electron and 82% of the atoms' spin on one O, it has 3 O at 1.60 Å, where Al had 6 O at 1.86 to 1.97 Å (of which 3 O are now 2.61 to 2.74 Å away), and lies 0.7 Å off the site. At a charge of +1, with two unpaired electrons and 83% of the atoms' spin on two O, it has 3 O at 1.59 Å, where Al had 6 O at 1.86 to 1.97 Å (of which 3 O are now 2.68 to 2.82 Å away), and lies 0.8 Å off the site. At a charge of +3, it has 4 O at 1.56 to 1.71 Å, where Al had 6 O at 1.86 to 1.97 Å (of which 2 O are now 2.41 to 2.51 Å away), and lies 0.8 Å off the site, and one O atom has moved 1.5 Å off its site, and two O have formed a bond of 1.40 Å.", "The defect's own relaxation in DD-RSH-CAM gained 0.34 eV at +3, 0.40 eV at +1, 0.48 eV at 0 and 0.09 eV at −1. With self-interaction taken out, the study in r²SCAN traps a hole 2.12 eV from the valence-band top, at a charge of 0. Methods can differ by half an eV or more on such a carrier, even on one structure.", "At a charge of 0 the defect can capture an electron from the conduction-band bottom, which frees 7.33 eV. The atoms then move, by 1.6 amu^½ Å in mass-weighted distance, and give 1.64 eV to phonons, so the emission peaks at 5.69 eV. Of that relaxation, 0.46 eV is the correction for the cell's size, mostly for the ions' polarisation beyond it. The motion and its forces are only those within the cell. By the forces that set off that motion, the phonons' mean energy is 78 meV, and so the Huang–Rhys factor is 21. That makes the band 0.84 eV wide at half its height in the cold, and 0.89 eV at 300 K. The two states' parabolas cross 4.9 eV up, which is the classical barrier to capture without light. Any error in DD-RSH-CAM's gap passes into these energies. Stiff modes rule the phonons' mean energy, so the Huang–Rhys factor is a lower bound. This hybrid's light, as it's calculated here, wasn't checked against measurement.", "These further numbers aren't settled. A state at a charge of +2 isn't counted, since a carrier is held only weakly or loosely, and a distortion that wasn't calculated might trap it. If it is counted, then by DD-RSH-CAM's own states, at +3, +2, +1, 0 and −1, (+3/+2) lies 1.24 eV above the valence-band top, and (+2/+1) lies 1.69 eV above the valence-band top.", "In the study in r²SCAN, the last hole at a charge of +1 is bound hardly more deeply, if at all, than one that traps itself in the perfect crystal, which gains 0.80 eV with its self-interaction avoided. So it may belong or pass to the host, and that charge may not be stable. In our tests on oxides of Zn, Cd or main-group metals, DD-RSH-CAM's gap was usually wider than the measured one, in nine of them by 0.7 eV on average. So this gap may be too wide, and levels may lie nearer one edge or both than is given.", "The search can miss holes that are trapped on separate anions, and the hybrid was given a further start for them only where its notes say so, on one choice of atoms. So a state with several holes may lie lower than any here, by some tenths of an eV or more, which would move or add levels on the valence band's side.", "At a charge of +3, some of the holes are in a bond between the host's own O atoms. In DD-RSH-CAM the lowest such bond that we found in the perfect crystal, calculated likewise, has its own level (+2/0) 1.26 eV above the valence-band top. The perfect crystal wasn't tried with several such bonds, which may attract each other, so a level at which a second one forms may still be the host's.", "A further hole began with its spin parallel to the others. ", "This Be has no valence electron left to give once the defect's charge is −1, so at +3 the further holes are on the host's atoms."]}, "run_times": ["HSE06 single point, with a search for lower states, in our DFT code (80 atoms): 145 s on 8 vCPUs (AMD EPYC).", "HSE06 relaxation, with a search for lower states, in our DFT code (80 atoms): 60 s on 8 vCPUs (AMD EPYC).", "HSE06 band edges of the host in our DFT code (10 atoms): 10 s on 16 vCPUs (AMD EPYC).", "HSE06 relaxation of the host's own cell in our DFT code (10 atoms): 27 s on 8 vCPUs (Intel Xeon).", "HSE06 band edges of the host in our DFT code (10 atoms): 23 s on 8 vCPUs (AMD EPYC).", "HSE06 relaxation, with a search for lower states, in our DFT code, 7 runs (80 atoms): 15 to 29 s each on one H200.", "DD-RSH-CAM single point, with a search for lower states, in our DFT code (80 atoms): 190 s on 8 vCPUs (AMD EPYC).", "DD-RSH-CAM relaxation, with a search for lower states, in our DFT code, 2 runs (80 atoms): 142 to 945 s each on 8 vCPUs (AMD EPYC).", "DD-RSH-CAM band edges of the host in our DFT code (10 atoms): 16 s on 16 vCPUs (AMD EPYC).", "DD-RSH-CAM relaxation of the host's own cell in our DFT code (10 atoms): 128 s on 8 vCPUs (Intel Xeon).", "DD-RSH-CAM band edges of the host in our DFT code (10 atoms): 110 s on 8 vCPUs (Intel Xeon).", "DD-RSH-CAM relaxation, with a search for lower states, in our DFT code, 7 runs (80 atoms): 22 to 49 s each on one H200.", "HSE06 single point, with a search for lower states, in our DFT code (80 atoms): 9 s on one H200.", "DD-RSH-CAM single point, with a search for lower states, in our DFT code (80 atoms): 23 s on one H200.", "HSE06 single point of a reference in our DFT code, 2 runs (1 to 2 atoms): 10 to 11 s each on 8 vCPUs (AMD EPYC).", "r²SCAN single point, with a search for lower states, in our DFT code, 4 runs (80 atoms): 42 to 78 s each on 8 vCPUs (AMD EPYC, Intel Xeon).", "r²SCAN single point of a reference in our DFT code, 2 runs (1 to 2 atoms): 3 s each on 8 vCPUs (AMD EPYC)."]}